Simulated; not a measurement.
{"formula": "BaVO2(AsO4)", "space_group": "P2_1/c", "property": "Bader charges", "method": {"name": "r²SCAN, with Bader's analysis of the density", "program": "our DFT code", "known_error": "In our tests on over 100 crystals, our DFT code's and VASP's mean charges of an element differed by 0.01 e in the median, and by about 0.3 e at most, in perchlorates, where our DFT code's match a calculation with all the electrons."}, "notes": ["Sites are numbered by element in the order of the structure's list, and are given only where an element's atoms differ by 0.05 e or more.", "A Bader charge is not an oxidation state: in a salt it's usually smaller, and in an alloy it also counts how the atoms share the space.", "Our own script averages the atoms' charges, and gives any maximum of the density on a bond between two like atoms of a non-metal or metalloid to those atoms.", "The remaining notes are on the crystal's structure and ground state.", "In our tests on thirteen oxides of pentavalent V, the gap in r²SCAN was from 13% narrower than the measured one to 30% wider, and more often wider."], "structure": {"cell": {"a": 5.743, "b": 10.223, "c": 8.913, "beta": 90.78}, "sites": [["Ba", "4e", 0.1443, 0.1947, 0.0869], ["V", "4e", 0.3465, 0.5908, 0.0862], ["As", "4e", 0.3461, 0.6148, 0.7198], ["O", "4e", 0.1037, 0.6381, 0.1602], ["O", "4e", 0.1063, 0.5786, 0.6229], ["O", "4e", 0.2857, 0.6761, 0.8941], ["O", "4e", 0.3092, 0.0621, 0.5225], ["O", "4e", 0.4759, 0.2273, 0.8586], ["O", "4e", 0.4876, 0.0326, 0.2345]], "relaxed_in": "r²SCAN", "starting_structure": "a calculated one from the Materials Project"}, "values": {"mean_charges_e": {"Ba": 1.71, "V": 2.31, "As": 2.81, "O": -1.14}, "charges_of_unlike_sites_e": {"O1": -0.91, "O2": -1.25, "O3": -1.22, "O4": -1.0, "O5": -1.25, "O6": -1.21}, "mean_basin_volumes_Å3": {"Ba": 24.6, "V": 6.6, "As": 7.6, "O": 15.3}}, "ground_state": {"method": "r²SCAN", "program": "our DFT code", "energy_above_hull_meV_per_atom": 0, "magnetic_order": "none"}, "run_times": {"this_property": ["Our DFT code, r²SCAN single point with Bader charges (36 atoms, 84 k-points): 28 s on 16 vCPUs (AMD EPYC)."]}}